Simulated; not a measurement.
{"formula": "Zn3BeO4", "space_group": "Pmn2_1", "property": "electronic permittivity and Born charges", "method": {"name": "HSE06 perturbation theory, with the ions held, on the structure from r²SCAN", "program": "dft", "known_error": "In our tests of HSE06 on 19 crystals without moments, the electronic permittivity was typically 2% from the measured one, and at worst 35% too low."}, "notes": ["Those differ slightly, which adds to the error of any difference between the runs, and can by itself fail a check.", "The indices and the reflectance, at normal incidence, hold well below the gap and above the vibrations, and the polarisability is by Clausius and Mossotti's relation. A single permittivity is a mean over directions, and the single index and the reflectance follow from the mean electronic permittivity. The principal indices are listed lowest first, and the birefringence is their spread.", "Tensors have x along a and y in the plane of a and b, and a Born tensor is that of the atom at its site's listed position, with a row for each direction of the field. An element's sites are numbered in the structure's order.", "The structure's stability wasn't tested in HSE06.", "The remaining notes are on the crystal's structure and ground state.", "The gap of an oxide of Zn, Cd, In or tetravalent Sn in r²SCAN is often half the real one."], "caution": "Some of these results are doubtful; see the notes after them.", "structure": {"cell": {"a": 6.163, "b": 5.35, "c": 5.011}, "sites": [["Zn", "2a", 0, 0.1536, 0], ["Zn", "4b", 0.2476, 0.3283, 0.4979], ["Be", "2a", 0, 0.8273, 0.4966], ["O", "2a", 0, 0.1199, 0.6066], ["O", "2a", 0, 0.8229, 0.1689], ["O", "4b", 0.2231, 0.6817, 0.6047]], "relaxed_in": "r²SCAN", "starting_structure": "a calculated one from the Alexandria database"}, "values": {"electronic_permittivity": 3.55, "refractive_index": 1.88, "principal_refractive_indices": [1.875, 1.878, 1.896], "birefringence": 0.021, "reflectance_below_the_gap": 0.094, "electronic_polarisability_Å3_per_formula_unit": 9.05, "electronic_permittivity_tensor": [[3.52, 0, 0], [0, 3.53, 0], [0, 0, 3.6]], "born_charges_e": [{"site": "Zn1", "mean": 2.09, "tensor": [[2.11, 0, 0], [0, 2.03, -0.08], [0, 0.07, 2.14]]}, {"site": "Zn2", "mean": 2.05, "tensor": [[1.99, 0.05, 0.08], [-0.08, 2.05, -0.04], [-0.08, 0.03, 2.12]]}, {"site": "Be", "mean": 1.9, "tensor": [[1.92, 0, 0], [0, 1.9, 0.01], [0, 0, 1.89]]}, {"site": "O1", "mean": -2.03, "tensor": [[-1.94, 0, 0], [0, -2.14, -0.06], [0, -0.07, -2.03]]}, {"site": "O2", "mean": -2.02, "tensor": [[-1.95, 0, 0], [0, -1.91, 0.01], [0, 0.01, -2.19]]}, {"site": "O3", "mean": -2.02, "tensor": [[-2.06, 0.06, -0.08], [0.08, -1.99, 0.03], [-0.06, 0.03, -2.02]]}]}, "ground_state": {"method": "r²SCAN", "program": "dft", "energy_above_hull_meV_per_atom": 23, "magnetic_order": "none"}, "notes_on_the_results": {"notes": ["The field's k-mesh was a little too coarse. So HSE06's response is corrected by two thirds of the change that r²SCAN shows from that mesh to a converged one, since HSE06's electronic permittivity changed by about that share in our tests. Uncorrected, the mean electronic permittivity is 3.53.", "The remaining notes are on the crystal's structure and ground state.", "Learned potentials relaxed some other structures of this formula and put them higher, and DFT didn't calculate them, so one may still be lower."]}, "run_times": {"this_property": ["HSE06 single point (16 atoms, 36 k-points): 18 s on 16 vCPUs (AMD EPYC).", "HSE06 DFPT permittivity and Born charges with their ground state (16 atoms, 36 k-points): 9.4 min on 16 vCPUs (AMD EPYC).", "r²SCAN DFPT permittivity and Born charges with their ground state (16 atoms, 36 k-points): 44 s on 16 vCPUs (AMD EPYC).", "r²SCAN DFPT permittivity and Born charges with their ground state (16 atoms, 96 k-points, further k-points of its own for the field's response): 24 s on 16 vCPUs (AMD EPYC).", "Together these used 2.9 vCPU-hours."]}}